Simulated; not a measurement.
{"material": "Si₀.₇₁₈₇₅Ge₀.₂₈₁₂₅/Si₀.₈₇₅Ge₀.₁₂₅ on Si(001)", "family": "junctions of silicon, germanium and tin", "design": {"substrate": "Si", "face": "001", "first": "Si0.71875Ge0.28125", "second": "Si0.875Ge0.125"}, "junction": "Si₀.₇₁₈₇₅Ge₀.₂₈₁₂₅/Si₀.₈₇₅Ge₀.₁₂₅ on Si(001)", "substrate": "Si", "face": "001", "method": "VASP. Each layer is strained to the substrate's lattice and relaxed in r²SCAN+rVV10. Its band edges are HSE06's, plus the shift that spin–orbit coupling gives the valence edge in r²SCAN. A superlattice of the two, relaxed in r²SCAN, lines them up. An alloy's conduction edge is the centre of its lowest unfolded valley. Its valence edge comes from the centre of its cell's three top levels, split again by the standard three-band formula, with its parents' calculated splitting under this strain and the cell's own strength of spin–orbit coupling.", "check_against_measurements": {"summary": "Against 19 measured junctions on (001), the barrier for holes missed by 0.10 eV on average, which passed narrowly. Most were measured by only one laboratory each, 17 have pure silicon as one side, and only three differ in tin, by up to 10%. The four barriers for electrons all join silicon to alloys with at most 35% germanium, so those in germanium-rich or tin alloys are unchecked, as are junctions of germanium with its tin alloys, the (110) face and the gaps.", "properties": {"barrier for holes": {"bar": "met", "least_change_taken_as_resolved": "0.2 eV"}, "barrier for electrons": {"bar": "missed, with only four measured junctions against the six needed, though those were 0.05 eV off on average", "least_change_taken_as_resolved": "0.2 eV"}}}, "limits": "The atoms are at rest and the interfaces abrupt. Each layer is taken as coherent and uniform, whether or not it could be grown so. This method's gaps are mostly too small, by up to about 0.3 eV in cubic III–V compounds, 0.5 in cubic II–VI ones and 0.9 in ZnO, so it can close a narrow gap that is really open. Against the centre of the top levels in cells of 256 atoms, in r²SCAN without spin–orbit coupling, an alloy's valence edge was mostly within 0.04 eV, but up to 0.12 too low in alloys of very unlike anions, whose highest, partly localised level lay up to 0.18 above it. The small cell also mixes the valleys, so the conduction edge can lie 0.3 eV above the cell's lowest level, and is then uncertain by about 0.1.", "definition": "A barrier is the step in energy that a carrier meets in passing from the first layer into the second, as the mean of the superlattice's two interfaces. For electrons it is the second layer's conduction edge less the first's, and for holes the first layer's valence edge less the second's.", "barriers_eV": {"HSE06": {"electrons": -0.056, "holes": 0.149}, "HSE06 with spin–orbit coupling": {"electrons": -0.056, "holes": 0.163}}, "alignment_as_calculated": "of type II, with electrons in the second layer and holes in the first, whose edges lie 0.86 eV apart, though its smaller barrier is near enough to zero for the method's error to change the type", "first_layer": {"material": "Si0.71875Ge0.28125", "cell": "one special quasirandom structure of 32 atoms", "unstrained_a_by_Vegards_law_A": 5.493, "mean_strain_in_plane_percent": -1.11, "strain_along_growth_axis_percent": 0.62, "mean_tensile_stress_in_plane_GPa": -1.8, "mean_bond_lengths_A": {"Ge–Ge": 2.413, "Si–Ge": 2.383, "Si–Si": 2.345}, "band_gap_eV": {"HSE06": 0.957, "HSE06 with spin–orbit coupling": 0.915}, "HSE06_valleys_above_conduction_edge_eV": {"Δ": [0.0, 0.0, 0.14], "X": [0.11, 0.12, 0.22], "L": [0.84, 0.84, 0.83, 0.84], "Γ": [2.12]}, "splitting_of_top_two_valence_bands_from_its_parents_under_this_strain_eV": 0.059, "small_cells_own_highest_level_above_the_valence_edge_eV": -0.001, "structure_before_relaxing": {"cell_A": [[7.682, 0.0, 0.0], [0.0, 7.682, 0.0], [0.0, 0.0, 11.102]], "symbols": ["Si", "Si", "Si", "Si", "Ge", "Si", "Si", "Ge", "Si", "Si", "Si", "Si", "Si", "Ge", "Si", "Si", "Ge", "Si", "Si", "Si", "Ge", "Ge", "Ge", "Si", "Si", "Si", "Ge", "Si", "Si", "Si", "Ge", "Si"], "positions_A": [[0.0, 0.0, 0.694], [1.92, 0.0, 2.082], [1.92, 1.92, 3.469], [0.0, 1.92, 4.857], [0.0, 0.0, 6.245], [1.92, 0.0, 7.633], [1.92, 1.92, 9.02], [0.0, 1.92, 10.408], [0.0, 3.841, 0.694], [1.92, 3.841, 2.082], [1.92, 5.762, 3.469], [0.0, 5.762, 4.857], [0.0, 3.841, 6.245], [1.92, 3.841, 7.633], [1.92, 5.762, 9.02], [0.0, 5.762, 10.408], [3.841, 0.0, 0.694], [5.762, 0.0, 2.082], [5.762, 1.92, 3.469], [3.841, 1.92, 4.857], [3.841, 0.0, 6.245], [5.762, 0.0, 7.633], [5.762, 1.92, 9.02], [3.841, 1.92, 10.408], [3.841, 3.841, 0.694], [5.762, 3.841, 2.082], [5.762, 5.762, 3.469], [3.841, 5.762, 4.857], [3.841, 3.841, 6.245], [5.762, 3.841, 7.633], [5.762, 5.762, 9.02], [3.841, 5.762, 10.408]]}, "structure_after_relaxing": {"cell_A": [[7.682, 0.0, 0.0], [0.0, 7.682, 0.0], [0.0, 0.0, 11.054]], "symbols": ["Si", "Si", "Si", "Si", "Ge", "Si", "Si", "Ge", "Si", "Si", "Si", "Si", "Si", "Ge", "Si", "Si", "Ge", "Si", "Si", "Si", "Ge", "Ge", "Ge", "Si", "Si", "Si", "Ge", "Si", "Si", "Si", "Ge", "Si"], "positions_A": [[0.007, -0.021, 0.724], [1.901, -0.003, 2.109], [1.917, 1.935, 3.444], [0.004, 1.948, 4.805], [0.039, 0.004, 6.192], [1.925, -0.0, 7.642], [1.941, 1.909, 8.986], [0.03, 1.923, 10.395], [0.013, 3.861, 0.721], [1.923, 3.844, 2.078], [1.92, 5.747, 3.449], [0.027, 5.734, 4.826], [-0.011, 3.838, 6.192], [1.921, 3.841, 7.594], [1.917, 5.773, 9.008], [0.024, 5.757, 10.4], [3.834, 0.003, 0.701], [5.781, 0.02, 2.078], [5.765, 1.928, 3.442], [3.837, 1.945, 4.799], [3.803, -0.0, 6.186], [5.758, -0.005, 7.594], [5.74, 1.959, 8.985], [3.813, 1.948, 10.373], [3.826, 3.839, 0.7], [5.758, 3.822, 2.047], [5.761, 5.755, 3.449], [3.814, 5.737, 4.82], [3.853, 3.841, 6.186], [5.762, 3.846, 7.546], [5.765, 5.723, 9.008], [3.817, 5.735, 10.378]]}}, "second_layer": {"material": "Si0.875Ge0.125", "cell": "one special quasirandom structure of 32 atoms", "unstrained_a_by_Vegards_law_A": 5.459, "mean_strain_in_plane_percent": -0.49, "strain_along_growth_axis_percent": 0.29, "mean_tensile_stress_in_plane_GPa": -0.7, "mean_bond_lengths_A": {"Ge–Ge": 2.422, "Si–Ge": 2.383, "Si–Si": 2.35}, "band_gap_eV": {"HSE06": 1.05, "HSE06 with spin–orbit coupling": 1.022}, "HSE06_valleys_above_conduction_edge_eV": {"Δ": [0.0, 0.0, 0.07], "X": [0.08, 0.12, 0.16], "L": [0.98, 0.98, 0.99, 0.98], "Γ": [2.13]}, "splitting_of_top_two_valence_bands_from_its_parents_under_this_strain_eV": 0.032, "small_cells_own_highest_level_above_the_valence_edge_eV": -0.001, "structure_before_relaxing": {"cell_A": [[7.682, 0.0, 0.0], [0.0, 7.682, 0.0], [0.0, 0.0, 10.969]], "symbols": ["Si", "Si", "Si", "Si", "Si", "Si", "Si", "Si", "Si", "Si", "Si", "Si", "Si", "Si", "Si", "Si", "Si", "Si", "Si", "Ge", "Si", "Ge", "Si", "Ge", "Si", "Si", "Si", "Si", "Si", "Si", "Ge", "Si"], "positions_A": [[0.0, 0.0, 0.686], [1.92, 0.0, 2.057], [1.92, 1.92, 3.428], [0.0, 1.92, 4.799], [0.0, 0.0, 6.17], [1.92, 0.0, 7.541], [1.92, 1.92, 8.912], [0.0, 1.92, 10.283], [0.0, 3.841, 0.686], [1.92, 3.841, 2.057], [1.92, 5.762, 3.428], [0.0, 5.762, 4.799], [0.0, 3.841, 6.17], [1.92, 3.841, 7.541], [1.92, 5.762, 8.912], [0.0, 5.762, 10.283], [3.841, 0.0, 0.686], [5.762, 0.0, 2.057], [5.762, 1.92, 3.428], [3.841, 1.92, 4.799], [3.841, 0.0, 6.17], [5.762, 0.0, 7.541], [5.762, 1.92, 8.912], [3.841, 1.92, 10.283], [3.841, 3.841, 0.686], [5.762, 3.841, 2.057], [5.762, 5.762, 3.428], [3.841, 5.762, 4.799], [3.841, 3.841, 6.17], [5.762, 3.841, 7.541], [5.762, 5.762, 8.912], [3.841, 5.762, 10.283]]}, "structure_after_relaxing": {"cell_A": [[7.682, 0.0, 0.0], [0.0, 7.682, 0.0], [0.0, 0.0, 10.95]], "symbols": ["Si", "Si", "Si", "Si", "Si", "Si", "Si", "Si", "Si", "Si", "Si", "Si", "Si", "Si", "Si", "Si", "Si", "Si", "Si", "Ge", "Si", "Ge", "Si", "Ge", "Si", "Si", "Si", "Si", "Si", "Si", "Ge", "Si"], "positions_A": [[0.004, 0.0, 0.683], [1.913, -0.003, 2.058], [1.897, 1.924, 3.397], [0.007, 1.924, 4.779], [0.028, -0.001, 6.129], [1.913, -0.007, 7.528], [1.898, 1.921, 8.876], [0.005, 1.925, 10.267], [0.007, 3.842, 0.688], [1.913, 3.845, 2.058], [1.916, 5.758, 3.423], [0.004, 5.758, 4.786], [0.004, 3.841, 6.149], [1.914, 3.848, 7.529], [1.916, 5.761, 8.902], [0.027, 5.759, 10.289], [3.837, -0.019, 0.709], [5.769, -0.007, 2.053], [5.785, 1.92, 3.401], [3.834, 1.923, 4.78], [3.813, -0.021, 6.154], [5.768, 0.017, 7.506], [5.785, 1.944, 8.895], [3.838, 1.925, 10.269], [3.834, 3.861, 0.714], [5.769, 3.849, 2.053], [5.765, 5.762, 3.428], [3.837, 5.757, 4.787], [3.837, 3.86, 6.175], [5.769, 3.824, 7.508], [5.764, 5.736, 8.924], [3.813, 5.759, 10.292]]}}, "superlattice_before_relaxing": {"cell_A": [[7.682, 0.0, 0.0], [0.0, 7.682, 0.0], [0.0, 0.0, 33.005]], "symbols": ["Si", "Si", "Si", "Si", "Ge", "Si", "Si", "Ge", "Si", "Si", "Si", "Si", "Si", "Ge", "Si", "Si", "Ge", "Si", "Si", "Si", "Ge", "Ge", "Ge", "Si", "Si", "Si", "Ge", "Si", "Si", "Si", "Ge", "Si", "Si", "Si", "Si", "Si", "Si", "Si", "Si", "Si", "Ge", "Si", "Si", "Si", "Si", "Si", "Ge", "Si", "Si", "Si", "Si", "Si", "Si", "Si", "Si", "Si", "Si", "Si", "Si", "Si", "Si", "Si", "Si", "Si", "Si", "Si", "Si", "Ge", "Si", "Ge", "Si", "Ge", "Si", "Si", "Si", "Si", "Si", "Si", "Ge", "Si", "Si", "Si", "Si", "Si", "Si", "Si", "Si", "Si", "Si", "Si", "Si", "Ge", "Si", "Si", "Si", "Si"], "positions_A": [[0.007, 7.661, 0.724], [1.901, 7.679, 2.109], [1.917, 1.935, 3.444], [0.004, 1.948, 4.805], [0.039, 0.004, 6.192], [1.925, 7.682, 7.642], [1.941, 1.909, 8.986], [0.03, 1.923, 10.395], [0.013, 3.861, 0.721], [1.923, 3.844, 2.078], [1.92, 5.747, 3.449], [0.027, 5.734, 4.826], [7.671, 3.838, 6.192], [1.921, 3.841, 7.594], [1.917, 5.773, 9.008], [0.024, 5.757, 10.4], [3.834, 0.003, 0.701], [5.781, 0.02, 2.078], [5.765, 1.928, 3.442], [3.837, 1.945, 4.799], [3.803, 7.682, 6.186], [5.758, 7.677, 7.594], [5.74, 1.959, 8.985], [3.813, 1.948, 10.373], [3.826, 3.839, 0.7], [5.758, 3.822, 2.047], [5.761, 5.755, 3.449], [3.814, 5.737, 4.82], [3.853, 3.841, 6.186], [5.762, 3.846, 7.546], [5.765, 5.723, 9.008], [3.817, 5.735, 10.378], [0.007, 7.661, 11.777], [1.901, 7.679, 13.162], [1.917, 1.935, 14.497], [0.004, 1.948, 15.859], [0.013, 3.861, 11.775], [1.923, 3.844, 13.131], [1.92, 5.747, 14.503], [0.027, 5.734, 15.879], [3.834, 0.003, 11.755], [5.781, 0.02, 13.132], [5.765, 1.928, 14.496], [3.837, 1.945, 15.853], [3.826, 3.839, 11.754], [5.758, 3.822, 13.101], [5.761, 5.755, 14.503], [3.814, 5.737, 15.874], [0.004, 0.0, 17.263], [1.913, 7.679, 18.638], [1.897, 1.924, 19.977], [0.007, 1.924, 21.36], [0.028, 7.681, 22.709], [1.913, 7.675, 24.109], [1.898, 1.921, 25.456], [0.005, 1.925, 26.848], [0.007, 3.842, 17.268], [1.913, 3.845, 18.639], [1.916, 5.758, 20.004], [0.004, 5.758, 21.367], [0.004, 3.841, 22.73], [1.914, 3.848, 24.109], [1.916, 5.761, 25.483], [0.027, 5.759, 26.87], [3.837, 7.663, 17.29], [5.769, 7.675, 18.633], [5.785, 1.92, 19.982], [3.834, 1.923, 21.36], [3.813, 7.661, 22.735], [5.768, 0.017, 24.087], [5.785, 1.944, 25.476], [3.838, 1.925, 26.85], [3.834, 3.861, 17.295], [5.769, 3.849, 18.634], [5.765, 5.762, 20.009], [3.837, 5.757, 21.368], [3.837, 3.86, 22.755], [5.769, 3.824, 24.089], [5.764, 5.736, 25.504], [3.813, 5.759, 26.872], [0.004, 0.0, 28.213], [1.913, 7.679, 29.588], [1.897, 1.924, 30.927], [0.007, 1.924, 32.309], [0.007, 3.842, 28.218], [1.913, 3.845, 29.588], [1.916, 5.758, 30.953], [0.004, 5.758, 32.316], [3.837, 7.663, 28.239], [5.769, 7.675, 29.583], [5.785, 1.92, 30.932], [3.834, 1.923, 32.31], [3.834, 3.861, 28.244], [5.769, 3.849, 29.583], [5.765, 5.762, 30.958], [3.837, 5.757, 32.317]]}, "superlattice_after_relaxing": {"cell_A": [[7.682, 0.0, 0.0], [0.0, 7.682, 0.0], [0.0, 0.0, 33.005]], "symbols": ["Si", "Si", "Si", "Si", "Ge", "Si", "Si", "Ge", "Si", "Si", "Si", "Si", "Si", "Ge", "Si", "Si", "Ge", "Si", "Si", "Si", "Ge", "Ge", "Ge", "Si", "Si", "Si", "Ge", "Si", "Si", "Si", "Ge", "Si", "Si", "Si", "Si", "Si", "Si", "Si", "Si", "Si", "Ge", "Si", "Si", "Si", "Si", "Si", "Ge", "Si", "Si", "Si", "Si", "Si", "Si", "Si", "Si", "Si", "Si", "Si", "Si", "Si", "Si", "Si", "Si", "Si", "Si", "Si", "Si", "Ge", "Si", "Ge", "Si", "Ge", "Si", "Si", "Si", "Si", "Si", "Si", "Ge", "Si", "Si", "Si", "Si", "Si", "Si", "Si", "Si", "Si", "Si", "Si", "Si", "Ge", "Si", "Si", "Si", "Si"], "positions_A": [[0.003, 7.689, 0.697], [1.891, 7.681, 2.099], [1.917, 1.941, 3.431], [0.007, 1.951, 4.803], [0.042, 0.006, 6.197], [1.926, 7.682, 7.651], [1.943, 1.91, 8.996], [0.032, 1.927, 10.41], [-0.002, 3.835, 0.681], [1.915, 3.843, 2.047], [1.909, 5.743, 3.434], [0.032, 5.733, 4.833], [7.672, 3.836, 6.197], [1.922, 3.842, 7.6], [1.918, 5.772, 9.019], [0.026, 5.754, 10.415], [3.838, -0.021, 0.717], [5.79, 0.023, 2.078], [5.765, 1.929, 3.444], [3.834, 1.947, 4.797], [3.799, 7.68, 6.183], [5.757, 7.677, 7.599], [5.739, 1.962, 8.994], [3.812, 1.951, 10.387], [3.842, 3.862, 0.7], [5.766, 3.821, 2.048], [5.773, 5.756, 3.449], [3.81, 5.736, 4.806], [3.852, 3.844, 6.184], [5.761, 3.847, 7.549], [5.765, 5.72, 9.019], [3.815, 5.732, 10.393], [0.007, 7.66, 11.79], [1.902, 7.678, 13.175], [1.916, 1.92, 14.529], [-0.004, 1.924, 15.89], [0.018, 3.862, 11.801], [1.925, 3.844, 13.172], [1.925, 5.761, 14.537], [0.019, 5.758, 15.902], [3.834, 0.004, 11.766], [5.781, 0.02, 13.144], [5.766, 1.925, 14.512], [3.845, 1.918, 15.882], [3.821, 3.838, 11.777], [5.757, 3.821, 13.121], [5.757, 5.758, 14.52], [3.821, 5.764, 15.916], [-0.0, -0.002, 17.251], [1.916, 7.682, 18.618], [1.896, 1.925, 19.961], [0.008, 1.924, 21.348], [0.029, 7.678, 22.695], [1.913, 7.674, 24.099], [1.897, 1.92, 25.449], [0.006, 1.923, 26.842], [-0.001, 3.842, 17.256], [1.918, 3.84, 18.61], [1.922, 5.755, 19.979], [0.005, 5.756, 21.343], [0.005, 3.843, 22.717], [1.913, 3.848, 24.1], [1.917, 5.761, 25.476], [0.029, 5.759, 26.865], [3.841, 7.689, 17.262], [5.766, 7.679, 18.62], [5.786, 1.92, 19.973], [3.833, 1.923, 21.348], [3.812, 7.66, 22.723], [5.768, 0.016, 24.077], [5.785, 1.944, 25.47], [3.836, 1.925, 26.848], [3.842, 3.833, 17.256], [5.763, 3.843, 18.62], [5.759, 5.761, 19.99], [3.836, 5.756, 21.355], [3.836, 3.86, 22.744], [5.768, 3.825, 24.08], [5.763, 5.735, 25.5], [3.811, 5.757, 26.872], [0.004, -0.001, 28.211], [1.912, 7.677, 29.591], [1.891, 1.92, 30.935], [0.0, 1.917, 32.321], [0.01, 3.842, 28.212], [1.906, 3.845, 29.597], [1.909, 5.761, 30.966], [-0.003, 5.765, 32.34], [3.836, 7.662, 28.24], [5.77, 7.673, 29.582], [5.79, 1.921, 30.927], [3.84, 1.943, 32.298], [3.831, 3.861, 28.251], [5.776, 3.849, 29.579], [5.772, 5.76, 30.958], [3.843, 5.741, 32.309]]}, "run_times": ["r²SCAN+rVV10 relaxation of a strained layer in VASP, 2 runs (32 atoms): 632 to 1,381 s each on 16 vCPUs (AMD EPYC, Intel Xeon).", "r²SCAN and HSE06 levels of a strained layer in VASP, 2 runs (32 atoms): 746 to 923 s each on 16 vCPUs (AMD EPYC).", "r²SCAN levels of a strained layer, without and with spin–orbit coupling, in VASP, 2 runs (32 atoms): 376 to 443 s each on 16 vCPUs (AMD EPYC, Intel Xeon).", "r²SCAN relaxation of the superlattice in VASP (96 atoms): 568 s on 60 vCPUs (Intel Xeon)."]}